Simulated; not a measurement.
{"formula": "YPSe2S2", "space_group": "P-1", "property": "band gap", "method": {"name": "HSE06, without phonons or spin–orbit coupling, but for the values that name the coupling", "program": "dft", "known_error": "In our tests on 150 semiconductors to which it gave 1 to 4 eV, HSE06 missed the measured gap by 0.3 eV on average, and was up to about 1 eV too narrow in ionic ones."}, "notes": ["HSE06's band edges were sought on its k-mesh, at points where the ground state's bands lie at or near their edges, and where its own levels pointed to a narrower gap. So a place that symmetry doesn't fix is usually taken from those bands, and is only rough.", "Coordinates of k are in the reciprocal axes of the conventional cell."], "caution": "The crystal's structure or ground state is in some doubt; see the notes after the results.", "values": {"band_gap_eV": 2.36, "gap_type": "indirect", "valence_top_at": "near k = (0.5, 0.06, 0.22)", "conduction_bottom_at": "near k = (0.05, 0.02, 0.25)", "least_direct_gap_eV": 2.46, "least_direct_gap_at": "near k = (0.12, −0.02, 0.36)", "band_gap_with_spin_orbit_eV": 2.35}, "structure": {"cell": {"a": 6.618, "b": 6.681, "c": 7.143, "alpha": 84.85, "beta": 87.4, "gamma": 80.59}, "sites": [["Y", "2i", 0.2093, 0.2022, 0.0671], ["P", "2i", 0.3084, 0.7645, 0.8028], ["Se", "2i", 0.0817, 0.0425, 0.7331], ["Se", "2i", 0.4243, 0.2683, 0.3844], ["S", "2i", 0.1301, 0.54, 0.7879], ["S", "2i", 0.3939, 0.7759, 0.0759]], "relaxed_in": "r²SCAN+rVV10", "starting_structure": "a calculated one from the Open Quantum Materials Database"}, "ground_state": {"method": "r²SCAN+rVV10", "program": "dft", "energy_above_hull_meV_per_atom": 18, "band_gap_eV": 1.77, "magnetic_order": "none"}, "notes_on_the_results": {"notes": ["The gap with spin–orbit coupling is HSE06's, less the 0.01 eV that the coupling takes from the gap in r²SCAN on this structure.", "The remaining notes are on the crystal's structure and ground state.", "Another structure of this formula, one from OQMD in space group P-1 too but with its atoms arranged differently, lies 13 meV per atom below the crystal."]}, "run_times": {"this_property": ["HSE06 single point with band energies (12 atoms, 36 k-points, bands at 10 k-points): 20 s on 16 vCPUs (AMD EPYC).", "r²SCAN single point (12 atoms, 36 k-points): 11 s on 4 vCPUs (AMD EPYC).", "r²SCAN single point (12 atoms, 140 k-points): 13 s on 16 vCPUs (AMD EPYC).", "r²SCAN single point with band energies, 2 runs (12 atoms, 36 k-points): 9 s (bands at 76 k-points) and 13 s (bands at 125 k-points) on 16 vCPUs (AMD EPYC).", "r²SCAN+SOC single point with band energies (12 atoms, 36 k-points, with a search for the band edges over many further k-points): 17 s on 16 vCPUs (AMD EPYC).", "Together these used 20 vCPU-minutes.", "Of these, the runs added for a study of the band edges with spin–orbit coupling (methods run: r²SCAN, r²SCAN+SOC) used 15 vCPU-minutes.", "A calculation may also rest on runs that weren't added for it."]}}